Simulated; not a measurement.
{"formula": "Cs2ZnGe3Te8", "space_group": "P2_12_12_1", "property": "a calculation that gave no result", "of": "the gap in a hybrid made for molecules, with unscreened exchange at long range", "method": {"name": "a long-range corrected hybrid, starting from the crystal as relaxed in r²SCAN+rVV10", "program": "The DFT code and perhaps", "settings": {"hybrid": "LC-wPBE"}, "in_general": "CAM-B3LYP (Yanai et al., 2004) and LC-ωPBE (Vydrov and Scuseria, 2006) lack a crystal's screening. Spin–orbit coupling and zero-point motion are left out. Allowing for those, in our tests CAM-B3LYP's gaps were 1 to 3 eV too wide in semiconductors and main-group oxides, and LC-ωPBE's 4 to 5, reaching 5 and 7 with partly filled d shells. CAM-B3LYP was within about 1 eV in alkali halides and alkaline-earth fluorides. The DFT code gives the levels and the moments. Our own scripts find the band edges, taking levels between the k-mesh's points from a like hybrid of shorter range."}, "notes": ["Its times may leave out other runs that it had begun."], "structure": {"cell": {"a": 8.167, "b": 13.139, "c": 18.851}, "sites": [["Cs", "4a", 0.2468, 0.1125, 0.4496], ["Cs", "4a", 0.2441, 0.8185, 0.3498], ["Zn", "4a", 0.0108, 0.0013, 0.1546], ["Ge", "4a", 0.0025, 0.5132, 0.8475], ["Ge", "4a", 0.2345, 0.5695, 0.5183], ["Ge", "4a", 0.2429, 0.5585, 0.1755], ["Te", "4a", 0.0082, 0.8827, 0.5462], ["Te", "4a", 0.0128, 0.8873, 0.7615], ["Te", "4a", 0.021, 0.1212, 0.2679], ["Te", "4a", 0.0307, 0.1238, 0.0428], ["Te", "4a", 0.238, 0.3732, 0.5445], ["Te", "4a", 0.2403, 0.3745, 0.3427], ["Te", "4a", 0.2454, 0.1335, 0.6527], ["Te", "4a", 0.2489, 0.3625, 0.1494]], "relaxed_in": "r²SCAN+rVV10", "starting_structure": "a measured one from the Crystallography Open Database"}, "notes_on_the_results": {"notes": ["The run of LC-ωPBE didn't finish."]}, "run_times": {"this_calculation": ["LC-ωPBE single point (56 atoms, 4 k-points): 17 min on 32 vCPUs (AMD EPYC).", "The DFT code, double-range-separated hybrid single point with band energies, unfinished (56 atoms, 4 k-points, bands at 3 k-points): 19 h on 32 vCPUs (AMD EPYC).", "Together these used 609 vCPU-hours."]}}